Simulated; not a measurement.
{"material": "amorphous In₈₁Ge₁₉ oxide", "family": "amorphous oxide semiconductors", "design": {"base": "In", "second": "Ge", "second_percent": 19, "third": null, "third_percent": 0, "fourth": null, "fourth_percent": 0}, "nominal_atomic_percent": {"Ge": 7.32, "In": 31.21, "O": 61.46}, "method": "One cell of this glass, which learned potentials quenched from the melt and DFT then relaxed. One cell's values scatter about the glass's. Springs kept the hot anions from pairing. So fast a quench leaves more disorder than a real glass has, and the composition may really crystallise or unmix. VASP then calculated the cells in r²SCAN+rVV10 at one k-point, without spin. A cell counts as relaxed if no force is over 0.15 eV/Å. A learned potential proposes how the ions follow a strain or a field, and directions in which it slides are pinned. That can leave one cell's modulus a fifth too high. The moduli are Voigt's averages, an upper bound. Neighbours are counted within 1.32 times the cation's usual distance to its three nearest anions, and their means are over the cations. The mean bond length averages each kind of bond's median. The formation energy is from the elements' crystals and molecules, whose runs had their own cutoff and k-meshes, with no correction. The electrons' responses are plain r²SCAN's. The spectrum is of independent electrons on a finer mesh, with the empty bands raised by HSE06's shift. Tauc's line is fitted where α is 30,000 to 200,000 per cm, and no gap is given where it ends well below the cells' lowest transitions. The index is at 633 nm, from ε∞ in a finite field, with that spectrum's dispersion.", "check_against_measurements": {"summary": "Against measurements on dense films and bulk glasses of oxides and oxynitrides, this method's mean error, and its root-mean-square error in a change, were: density 1% low and 5% (45 cases); Young's modulus 18% low and 21% (29 cases); index 1% high and 3% (34 cases); dielectric constant κ 3% low and 37% (76 cases); Tauc gap 13% low and 23% (31 cases, and 1 with no value). Over amorphous materials of all sorts, they were 1% high and 2% for 50 bond lengths, and 1% high and 13% for 53 coordination numbers. No formation energy or thermal conductivity was compared.", "properties": {"density": {"bar": "met", "least_change_taken_as_resolved": "12%"}, "Young's modulus": {"bar": "missed, with an error in a change of 21% (23% among films), against a bar of 11% and 64% for predicting no change", "least_change_taken_as_resolved": "26%"}, "refractive index": {"bar": "missed, with an error in a change of 4.1% among films, against a bar of 3.5% and 19% for predicting no change", "least_change_taken_as_resolved": "7%"}, "dielectric constant κ": {"bar": "missed, with an error in a change of 37% (45% among films), against a bar of 15% and 90% for predicting no change", "least_change_taken_as_resolved": "57%"}, "mean bond length": {"bar": "missed, with an error in a change of 2.7% among films, against a bar of 2% and 22% for predicting no change", "least_change_taken_as_resolved": "4%"}, "mean coordination number": {"bar": "missed, with an error in a change of 13% (15% among films), against a bar of 10% and 69% for predicting no change", "least_change_taken_as_resolved": "17%"}}}, "atoms_in_the_cell": {"Ge": 7, "In": 32, "O": 62}, "density_g_per_cm3": 6.6, "youngs_modulus_gpa": 92.026, "mean_coordination": 5.641, "mean_bond_length_angstrom": 2.114, "formation_energy_ev_per_atom": -1.778, "bulk_modulus_gpa": 95.869, "shear_modulus_gpa": 34.338, "failures": [], "structure_from_the_learned_potential": {"cubic_cell_side_angstrom": 10.971, "positions_angstrom": {"Ge": [[7.872, 6.969, 8.695], [10.51, 7.913, 4.366], [0.041, 4.154, 10.165], [4.0, 8.525, 6.365], [9.029, 8.901, 0.54], [6.54, 9.664, 9.485], [0.319, 3.651, 5.152]], "In": [[3.059, 3.664, 6.5], [6.384, 3.229, 1.76], [1.64, 1.085, 3.15], [3.889, 0.408, 5.594], [3.921, 0.349, 0.777], [0.127, 6.242, 7.415], [0.273, 0.159, 0.131], [7.485, 6.035, 0.995], [1.847, 8.898, 2.751], [3.062, 3.431, 0.287], [5.862, 5.575, 6.071], [8.246, 2.428, 10.17], [0.547, 7.607, 10.307], [7.167, 8.84, 5.678], [5.337, 8.487, 2.948], [3.001, 9.322, 9.164], [0.283, 5.764, 2.176], [8.551, 5.401, 4.365], [1.335, 1.544, 8.234], [9.055, 0.216, 7.955], [8.556, 3.781, 7.287], [5.257, 1.503, 8.539], [9.881, 0.404, 5.077], [5.92, 4.711, 9.325], [3.922, 3.248, 3.465], [3.79, 6.324, 1.061], [7.005, 2.002, 5.144], [7.377, 10.93, 2.335], [3.122, 6.216, 8.69], [2.808, 6.281, 4.751], [1.004, 9.315, 6.637], [9.561, 2.711, 2.377]], "O": [[7.836, 4.572, 2.547], [4.603, 1.977, 10.569], [2.119, 5.675, 6.917], [10.48, 7.81, 6.116], [1.259, 8.095, 8.354], [1.307, 2.926, 10.018], [7.083, 9.283, 3.648], [2.43, 8.196, 5.598], [6.901, 2.919, 8.594], [10.295, 4.308, 0.799], [9.393, 7.048, 3.372], [0.8, 5.612, 9.484], [9.584, 7.024, 8.718], [10.279, 9.369, 10.33], [7.45, 6.829, 5.457], [10.29, 4.282, 3.597], [9.867, 1.124, 9.655], [4.871, 10.204, 9.728], [0.096, 0.162, 7.019], [2.696, 10.475, 3.98], [7.322, 4.044, 5.502], [5.772, 2.101, 3.41], [0.988, 7.012, 3.831], [8.441, 1.238, 3.747], [6.754, 6.64, 10.003], [9.232, 10.084, 1.77], [4.588, 4.282, 1.784], [7.156, 8.571, 8.169], [4.239, 7.898, 8.001], [3.455, 7.551, 2.836], [2.95, 2.071, 4.862], [4.741, 7.22, 5.314], [3.013, 10.124, 7.11], [9.138, 7.169, 0.582], [0.654, 7.72, 1.383], [4.022, 5.065, 10.229], [2.044, 10.413, 1.285], [7.378, 5.532, 7.778], [8.773, 1.834, 6.538], [0.958, 3.099, 6.798], [1.772, 4.396, 4.483], [0.108, 1.987, 4.409], [0.093, 1.446, 1.734], [5.221, 9.681, 5.786], [4.285, 4.639, 4.969], [7.1, 4.138, 0.0], [7.352, 9.301, 0.008], [2.066, 5.068, 1.308], [4.634, 4.856, 7.649], [5.755, 6.948, 1.631], [5.365, 10.369, 1.875], [9.593, 3.824, 9.156], [10.081, 4.803, 6.087], [3.336, 2.035, 7.808], [3.035, 2.019, 1.899], [8.652, 10.112, 6.217], [7.144, 0.262, 8.937], [0.01, 9.622, 4.197], [1.822, 0.05, 9.638], [5.56, 1.376, 6.433], [2.847, 7.589, 10.431], [7.91, 1.799, 1.175]]}}, "structure_relaxed_by_dft": {"cubic_cell_side_angstrom": 10.919, "positions_angstrom": {"Ge": [[7.871, 6.936, 8.709], [10.407, 7.87, 4.336], [0.032, 4.146, 10.116], [4.02, 8.539, 6.323], [9.03, 8.823, 0.579], [6.543, 9.637, 9.499], [0.36, 3.626, 5.1]], "In": [[3.123, 3.643, 6.528], [6.219, 3.078, 1.638], [1.566, 1.061, 3.104], [3.907, 0.411, 5.476], [3.879, 0.337, 0.828], [0.131, 6.177, 7.35], [0.253, 0.172, 0.129], [7.452, 5.936, 1.027], [1.811, 8.837, 2.739], [3.036, 3.407, 0.254], [5.855, 5.586, 6.025], [8.201, 2.386, 10.088], [0.543, 7.562, 10.228], [7.169, 8.775, 5.664], [5.301, 8.383, 3.015], [3.004, 9.302, 9.109], [0.283, 5.719, 2.164], [8.509, 5.323, 4.315], [1.338, 1.554, 8.208], [9.048, 0.185, 7.925], [8.506, 3.75, 7.235], [5.236, 1.481, 8.549], [9.797, 0.418, 5.044], [5.899, 4.699, 9.27], [3.807, 3.282, 3.458], [3.777, 6.29, 1.035], [6.913, 1.996, 5.091], [7.338, 10.808, 2.285], [3.107, 6.21, 8.629], [2.798, 6.263, 4.715], [1.008, 9.283, 6.56], [9.403, 2.722, 2.326]], "O": [[7.76, 4.391, 2.537], [4.713, 1.987, 10.669], [2.129, 5.662, 6.829], [10.419, 7.755, 6.088], [1.292, 8.069, 8.289], [1.269, 2.885, 10.003], [7.075, 9.207, 3.635], [2.458, 8.181, 5.543], [6.856, 2.909, 8.528], [10.179, 4.321, 0.776], [9.315, 6.993, 3.31], [0.839, 5.571, 9.399], [9.592, 6.967, 8.705], [10.211, 9.33, 10.25], [7.471, 6.777, 5.422], [10.24, 4.24, 3.562], [9.862, 1.14, 9.588], [4.867, 10.199, 9.684], [0.129, 0.181, 6.997], [2.692, 10.436, 3.943], [7.267, 4.019, 5.474], [5.631, 2.065, 3.394], [0.952, 6.981, 3.821], [8.353, 1.227, 3.708], [6.717, 6.623, 9.995], [9.255, 10.002, 1.814], [4.521, 4.276, 1.772], [7.185, 8.556, 8.186], [4.258, 7.878, 7.945], [3.403, 7.474, 2.819], [2.92, 2.098, 4.917], [4.796, 7.274, 5.22], [3.022, 10.129, 7.06], [9.085, 7.086, 0.545], [0.612, 7.695, 1.358], [3.998, 5.034, 10.153], [1.973, 10.383, 1.317], [7.369, 5.527, 7.754], [8.702, 1.795, 6.496], [1.003, 3.118, 6.762], [1.775, 4.381, 4.321], [0.123, 1.954, 4.411], [0.021, 1.484, 1.71], [5.272, 9.701, 5.798], [4.272, 4.664, 4.947], [7.068, 4.091, 10.907], [7.336, 9.301, 0.099], [2.015, 5.059, 1.213], [4.633, 4.897, 7.595], [5.744, 6.869, 1.681], [5.293, 10.254, 1.908], [9.545, 3.815, 9.087], [10.043, 4.76, 6.032], [3.335, 2.174, 8.009], [2.963, 2.02, 1.89], [8.664, 10.019, 6.203], [7.152, 0.288, 8.936], [0.008, 9.582, 4.197], [1.869, 0.082, 9.638], [5.461, 1.457, 6.425], [2.861, 7.576, 10.38], [7.802, 1.699, 1.112]]}}, "run_times": ["melt and quench on the learned potential PET-MAD-S 1.6 (with VASP's single points, to correct its pressure), 6 runs (101 to 104 atoms): 2,637 to 5,489 s each on 16 vCPUs (AMD EPYC, Intel Xeon).", "r²SCAN+rVV10 relaxation in VASP, 6 runs (101 to 104 atoms): 1,058 to 6,296 s each on 16 vCPUs (AMD EPYC, Intel Xeon).", "r²SCAN response to a field in VASP, 4 runs (101 to 104 atoms): 2,121 to 4,341 s each on 16 vCPUs (AMD EPYC).", "r²SCAN+rVV10 force constants in VASP, 4 runs (101 to 104 atoms): 1,469 to 2,327 s each on 16 vCPUs (AMD EPYC).", "r²SCAN+rVV10 elastic constants in VASP, 5 runs (101 to 104 atoms): 2,611 to 4,017 s each on 16 vCPUs (AMD EPYC).", "HSE06 levels in VASP, 4 runs (101 to 104 atoms): 370 to 423 s each on 16 vCPUs (AMD EPYC).", "r²SCAN optical spectrum in VASP, 4 runs (101 to 104 atoms): 1,269 to 2,277 s each on 16 vCPUs (AMD EPYC, Intel Xeon).", "r²SCAN+rVV10 elastic constants in VASP, with no result: 2,237 s on 16 vCPUs (AMD EPYC)."]}